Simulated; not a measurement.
{"formula": "Ti2NbGa4", "space_group": "I4/mmm", "property": "orbital make-up of the electronic states", "method": {"name": "r²SCAN, with Löwdin's projections of the states", "program": "our DFT code", "known_error": "In our tests on 61 crystals, our DFT code and VASP agreed within 0.05 eV on a centre and 1 point on a share nine times in ten, but another choice of orbitals often changes a share by 10 to 60% of itself, and typically moves a centre by 0.1 eV, or by 0.3 for an early metal's d and 0.7 for a metal's p."}, "notes": ["Our DFT code projects the states on free atoms' orbitals, made orthogonal by Löwdin's method, and our own script averages over energy, so counts and shares are approximate.", "A shell's centre is the mean energy of the middle 80% of its filled states, over all its element's atoms, and its marks are the means around their 10% and 90% points. Its count includes its share of the bonds, so a formally empty shell has one too.", "Energies are from the Fermi level, and states are counted down to −17 eV. A shell may have gaps between its marks, so its centre is a mean and needn't be a level. Weight in a distant band can pull a mark far out, and the centre too.", "Densities of states are of both spins, and are converged to about 5%, except beside narrow peaks and in dips. Those at the Fermi level are averaged over about 0.1 eV, so beside a steep edge they take in its tail.", "The rest of the states lies in shells that aren't named, such as most elements' outer s, or in no orbital, as between the atoms. Most metals' empty p shells aren't projected on, so their neighbours' counts and shares take in part of that weight."], "values": {"filled_shells": {"Ti 3d": {"electrons_per_atom": 3.0, "centre_eV": -1.64, "lower_mark_eV": -4.9, "upper_mark_eV": -0.3}, "Nb 4d": {"electrons_per_atom": 4.3, "centre_eV": -1.69, "lower_mark_eV": -5.3, "upper_mark_eV": -0.4}, "Ga 4s": {"electrons_per_atom": 1.0, "centre_eV": -7.08, "lower_mark_eV": -9.9, "upper_mark_eV": -3.2}, "Ga 4p": {"electrons_per_atom": 2.3, "centre_eV": -3.42, "lower_mark_eV": -7.9, "upper_mark_eV": -1.1}}, "states_at_the_fermi_level_per_eV_per_atom": 0.48, "mean_states_per_eV_per_atom_in_ranges_from_the_fermi_level": {"−1.5 to 0 eV": 0.68, "−0.3 to 0 eV": 0.51, "0 to 0.3 eV": 0.4, "0 to 1.5 eV": 0.53}, "shares_at_the_fermi_level_percent": {"Ti 3d": 63, "Nb 4d": 20, "Ga 4p": 13, "Ga 4s": 1, "the rest": 2}, "states_at_the_fermi_level_per_eV_per_atom_of_its_element": {"Ti 3d": 1.05, "Nb 4d": 0.68, "Ga 4s": 0.008, "Ga 4p": 0.11}}, "structure": {"cell": {"a": 6.413, "c": 5.388}, "sites": [["Ti", "4d", 0, 0.5, 0.25], ["Nb", "2a", 0, 0, 0], ["Ga", "8h", 0.3036, 0.3036, 0]], "relaxed_in": "r²SCAN", "starting_structure": "a calculated one from the Alexandria database"}, "ground_state": {"method": "r²SCAN", "program": "our DFT code", "energy_above_hull_meV_per_atom": 51, "magnetic_order": "none"}, "repeats": [{"of": "the analysis of the shells", "report": ["Our own script projected VASP's r²SCAN states of our DFT code's structure on free atoms' orbitals, made orthogonal by Löwdin's method, so counts and shares are approximate.", "Filled states per atom, of the shells that this analysis covers, with their centre, and in brackets their mean energies around the 10% and the 90% mark: Ti 3d, 3.0 electrons at −1.63 eV (−4.85 to −0.29); Nb 4d, 4.3 electrons at −1.69 eV (−5.31 to −0.39); Ga 4s, 1.0 electrons at −7.06 eV (−9.87 to −3.10); Ga 4p, 2.3 electrons at −3.42 eV (−7.87 to −1.14).", "Energies are from the Fermi level, and states are counted down to −17 eV. A shell may have gaps between its marks, and a little weight in a distant band can pull either one far out."]}, {"of": "the analysis of the Fermi level", "report": ["Our own script projected VASP's r²SCAN states of our DFT code's structure on free atoms' orbitals, made orthogonal by Löwdin's method, so counts and shares are approximate.", "States at the Fermi level, per eV and per atom of each element: Ti 3d 1.028, Nb 4d 0.671, Ga 4s 0.008 and Ga 4p 0.106. So the states there are 63% Ti 3d, 21% Nb 4d, 1% Ga 4s, 13% Ga 4p and 2% in other orbitals.", "All the states, of both spins, per eV and atom: 0.464 at the Fermi level. Below it they average 0.510 over 0.3 eV and 0.681 over 1.5 eV, and above it 0.396 and 0.532.", "Within 1.5 eV of the Fermi level, and averaged over about 0.1 eV, that density is highest (0.88) at +1.15 eV, and stays above half of that from +0.43 to +1.38 eV. It is lowest (0.34) at +0.30 eV."]}], "notes_on_the_results": {"notes": ["Within 1.5 eV of the Fermi level the density of states, per eV and atom and averaged over about 0.1 eV, is highest (0.87) at +1.15 eV. It stays above half of that from +0.43 to +1.38 eV. Within 1.5 eV of the Fermi level it is lowest (0.34) at +0.30 eV."]}, "run_times": {"this_property": ["Our DFT code, r²SCAN single point with density of states (7 atoms, 9×9×9 k-mesh, 16×16×16 k-mesh for the density of states): 13 s on 16 vCPUs (AMD EPYC)."]}}